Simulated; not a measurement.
{"formula": "Co2FeGe", "space_group": "P4/mmm", "property": "plasma frequency and Fermi velocity", "method": {"name": "r²SCAN", "program": "The DFT code and BoltzTraP2 26.3.1", "known_error": "In our tests on 28 metals, its plasma frequencies missed the measured ones by 13% in the median and were mostly too high, most of all in the magnets Fe and FeSn, at 1.7 and 2.6 times the measured."}, "notes": ["BoltzTraP2 interpolated the bands from 369 irreducible k-points. The sums over the Fermi surface are at 300 K, without spin–orbit coupling. The plasma frequency is Drude's, unscreened. All electrons are taken to have one mean free path λ, which isn't calculated. Correlations that make electrons heavier are left out.", "These are the figures of the magnetic order that is given, and can change much with that order.", "The remaining notes are on the crystal's structure and ground state.", "r²SCAN puts the magnetic metals Cr, Fe and Co too low in energy beside many of their compounds, so one that has been made can seem unstable, most of all where that element is among its competing phases.", "r²SCAN can give a metal moments that are too large, or that the real one lacks, and can choose the wrong order."], "values": {"plasma_frequency_eV": 5.58, "rms_fermi_velocity_1e5_m_per_s": 7.85, "resistivity_times_mean_free_path_1e-16_ohm_m2": 13.8, "lowest_plasma_frequency_eV": 5.5, "highest_plasma_frequency_eV": 5.62, "resistivity_times_mean_free_path_along_best_axis_1e-16_ohm_m2": 13.3, "resistivity_times_mean_free_path_along_worst_axis_1e-16_ohm_m2": 15.0, "spin_polarisation_of_current_percent": 88}, "structure": {"cell": {"a": 2.912, "c": 5.563}, "sites": [["Co", "2g", 0, 0, 0.2454], ["Fe", "1c", 0.5, 0.5, 0], ["Ge", "1d", 0.5, 0.5, 0.5]], "relaxed_in": "r²SCAN", "starting_structure": "a calculated one from the Open Quantum Materials Database"}, "ground_state": {"method": "r²SCAN", "program": "dft", "energy_above_hull_meV_per_atom": 115, "magnetic_order": "ferromagnetic"}, "notes_on_the_results": {"notes": ["The plasma frequency is 5.62 eV in the ab plane and 5.50 along c, with a root mean square of 5.58.", "The resistivity times λ is 13.3 × 10⁻¹⁶ Ω m² in the ab plane and 15.0 along c, with a harmonic mean of 13.8.", "The mean plasma frequency is 5.41 eV for the majority spin and 1.35 eV for the minority spin, which add in squares. In these sums the two spins have 0.16 and 0.07 states per eV and atom, with root-mean-square velocities of 9.07 and 3.50 × 10⁵ m/s. With one relaxation time, the current's spin polarisation is 88%, in favour of the majority spin.", "The remaining notes are on the crystal's structure and ground state.", "The crystal lies 115 meV per atom above another structure of this formula, one from the Materials Project in space group Fm-3m."]}, "run_times": {"this_property": ["r²SCAN single point with band energies, 3 runs (4 atoms, 4,536 k-points, spin-polarised): from 15 s (bands at 320 k-points) to 17 s (bands at 369 k-points) on 16 vCPUs, summing to 49 s.", "BoltzTraP2, band interpolation and Boltzmann transport, 2 runs (4 atoms): 13 s (7 bands, 147 irreducible k-points) and 13 s (8 bands, 369 irreducible k-points) on 4 vCPUs (AMD EPYC).", "Together these used 15 vCPU-minutes."]}}